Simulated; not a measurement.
{"formula": "MnGa2TeS3", "space_group": "P1", "property": "effective masses", "method": {"name": "r²SCAN without spin–orbit coupling or phonons, as the bare bands' conductivity masses, averaged over each edge's carriers at 300 K", "program": "The DFT code and BoltzTraP2 26.3.1", "known_error": "We have no test on magnets, whose masses depend strongly on the functional."}, "notes": ["A carrier's mass is the harmonic mean over directions.", "The distance to the next band is the least at one k-point, among the states within 0.1 eV of the edge.", "Spin–orbit coupling on its heavy atoms can change the masses markedly.", "The moments are held in their order, which a real crystal may have lost at 300 K. Another order, even of nearly the same energy, can halve or double a heavy mass.", "The remaining notes are on the crystal's structure and ground state.", "r²SCAN can choose the wrong magnetic order, or give one to a crystal that really has none."], "caution": "Some of these results are doubtful; see the notes after them.", "values": {"electron_mass_mₑ": 1.9, "electron_masses_by_direction_mₑ": {"at 22° from b": 1.2, "at 10° from c": 1.8, "at 14° from the normal to the bc plane": 3.9}, "electron_density_of_states_mass_mₑ": 1.6, "effective_density_of_conduction_states_at_300_K_per_cm3": 5.3e+19, "distance_to_the_next_conduction_band_of_its_spin_eV": 0.03, "hole_mass_mₑ": 2.2, "hole_masses_by_direction_mₑ": {"at 13° from c": 0.95, "at 24° from the normal to the ac plane": 4.7, "at 7° from the normal to the bc plane": 11}, "hole_density_of_states_mass_mₑ": 4.4, "effective_density_of_valence_states_at_300_K_per_cm3": 2.3e+20, "distance_to_the_next_valence_band_of_its_spin_eV": 0.16}, "structure": {"cell": {"a": 5.557, "b": 5.757, "c": 6.502, "alpha": 113.34, "beta": 113.66, "gamma": 91.7}, "sites": [["Mn", "1a", 0, 0, 0], ["Ga", "1a", 0.2016, 0.734, 0.4651], ["Ga", "1a", 0.4599, 0.5117, 0.9772], ["Te", "1a", 0.5934, 0.1371, 0.6883], ["S", "1a", 0.1025, 0.6267, 0.7305], ["S", "1a", 0.3428, 0.4016, 0.2333], ["S", "1a", 0.8368, 0.8504, 0.23]], "relaxed_in": "r²SCAN", "starting_structure": "a calculated one from the Open Quantum Materials Database"}, "ground_state": {"method": "r²SCAN", "program": "dft", "energy_above_hull_meV_per_atom": 34, "magnetic_order": "antiferromagnetic"}, "notes_on_the_results": {"notes": ["HSE06 puts a band edge in another valley, so the masses may differ from these.", "The magnetic cell is twice as large as the crystal's primitive cell. That folds the bands, so the next band can be the same one, brought from another wavevector.", "The remaining notes are on the crystal's structure and ground state.", "Without a U, the gap in r²SCAN of a compound with moments on an open d shell can be several times too narrow."]}, "run_times": {"this_property": ["r²SCAN single point with band energies, 5 runs (14 atoms, 147 k-points, spin-polarised): from 45 s (bands at 85 k-points) to 85 s (bands at 299 k-points) on 16 vCPUs (AMD EPYC), summing to 5.9 min.", "BoltzTraP2, band interpolation and Boltzmann transport (14 atoms, 12 bands, 617 irreducible k-points): 9 s on 4 vCPUs (Intel Xeon).", "Together these used 95 vCPU-minutes."]}}